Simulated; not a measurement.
{"compound": "Mg(thd)2(tmeda)", "formula": "C28H54MgN2O4", "g_per_mol": 507.1, "ligands_with_charges_guessed_from_their_bond_lengths": {"thd": "CC(C)(C)C(=O)C=C([O-])C(C)(C)C, bound by 2 O", "tmeda": "CN(C)CCN(C)C, bound by 2 N"}, "crystal": "The start is a measured structure (at 193 K, Timo Hatanpää et al., 2001, doi:10.1021/ic000310i; COD 4319225). Some of its sites were disordered, and only one of each was kept. As it's used here, it's in P2_1/c and is made of molecules, with 4 C28H54MgN2O4 in a primitive cell.", "method": "Plane-wave PAW DFT in VASP 6.6.1, at 520 eV, without spin–orbit coupling. rev-vdW-DF2 relaxed the crystal, with its cell and in its starting symmetry unless a mode at Γ proved clearly unstable, and the free molecule. r²SCAN-D4, r²SCAN+rVV10 and, in all but the dearest crystals, PBE0-D4 are single points on those structures. The compound is taken to stay this crystal and to evaporate whole: melting, other crystal forms, the loss of a ligand and decomposition weren't calculated, so a value doesn't show that it can be sublimed. Each molecule is in a cube that keeps it over 9 Å from its images, with a dipole correction. The crystal's k-mesh is 2×1×1 for its energies, in a primitive cell of 9.9×16.8×19.0 Å, and repeats over at least 10.5 Å for its relaxation. PBE0's exact exchange is cut off at 7 Å in both phases. No larger or smaller molecule was tried in the vapour. Its vibrations weren't calculated, so it has no vapour pressure, and the crystal's stability is untested.", "known_errors": ["In a check against measurements, rev-vdW-DF2 met our marks for enthalpies and temperatures, but missed our mark for changes between like compounds. They're mostly halides, carbonyls, cyclopentadienyls and β-diketonates, with no amide or alkoxide. Some vibrations, single points and gases' shapes were redone after its first scores.", "On 69 measured crystals the enthalpy's mean error was 13% in rev-vdW-DF2, 13% in r²SCAN-D4, 19% in r²SCAN+rVV10 and 11% in PBE0-D4, with biases of +8%, +3%, +17% and +3%. Part of that is the measurements', as two of one compound differ by 13% on average, in the 39 that have several. In rev-vdW-DF2 the change between 92 like pairs was off by 14 kJ/mol (81% of its mean size), with the right sign in 40 of the 53 changes of 10 kJ/mol or more.", "On 29, the kelvins at which a measured pressure is reached were off by 8%, 12%, 8% and 12%, in that order of methods, and the pressures by a mean 1.0, 1.6, 1.0 and 1.7 powers of ten. For the 16 metal-organics, hypothetical packings included, log10 of the calculated pressure over the measured one averaged +1.2, +1.9, +0.1 and +2.4, and 9 M(acac)3's entropies of sublimation were 12 to 20% too high, which r²SCAN+rVV10's high enthalpies offset.", "Hypothetical packings were off by 24% in 25 enthalpies and 15% in 6 temperatures, in rev-vdW-DF2. The worst temperature, ZrBr4's, was off by -44%.", "A second DFT program, our DFT code, repeated 44 early crystals' static energies on the same structures. It differed by a mean 1.5% in r²SCAN+rVV10, but was always lower in rev-vdW-DF2: by 4 to 7% for compounds with carbon, and by up to 18% for halides.", "In small crystals, 680 eV (six tested) or finer grids (five) moved the static energies by 0.6% at most. Another 3 Å on the least vacuum and the mesh's least repeat (eleven) moved them by up to 0.3%, or 2% in SbI3. A larger cell for the vibrations moved six crystals' entropies by up to 1.6%, and their lowest optical modes by up to 7%, but in 39 whose first cell had forces of over 0.04 eV/Å it moved the entropy by up to 6%, and in 17 of those a low mode by 10 to 58%. ", "For a random 30 early molecules of over 35 atoms, a longer search of the gas's shapes, from another seed, gained at most 0.6 kJ/mol (0.3% of the static energy). "], "spin": {"net_unpaired_electrons": "0", "about": "No other spin of the crystal's own molecule was calculated."}, "sublimation": [{"change": "Mg(thd)2(tmeda), crystal → Mg(thd)2(tmeda), gas", "static_energy_kJ_per_mol": {"rev-vdW-DF2": 138.5, "r²SCAN-D4": 119.6, "r²SCAN+rVV10": 142.2, "PBE0-D4": 111.9, "range": "30.3 kJ/mol, 24% of their mean size"}, "enthalpy_at_298_K_kJ_per_mol_guessed_as_2RT_less": {"rev-vdW-DF2": 133.5, "r²SCAN-D4": 114.7, "r²SCAN+rVV10": 137.3, "PBE0-D4": 106.9, "range": "30.4 kJ/mol, 25% of their mean size"}}], "parts_of_the_first_static_energy_kJ_per_mol": {"parting_the_rigid_molecules_in_rev-vdW-DF2": 143.9, "their_relaxing_in_the_gas_in_rev-vdW-DF2": -5.4, "the_D4_term_of_r²SCAN-D4": 91.3, "the_D4_term_of_PBE0-D4": 137.2}, "in_rev-vdW-DF2": {"mean_bonds_Å": {"measured": {"Mg–O": 2.006, "Mg–N": 2.277}, "relaxed_crystal": {"Mg–O": 2.026, "Mg–N": 2.286}, "gas": {"Mg–O": 2.026, "Mg–N": 2.3}}, "crystal": {"density_g_per_cm3": 1.063, "short_contacts_between_molecules_Å": {"H···H": 2.24, "C···H": 2.85, "C···C": 3.52}, "space_group": "P2_1/c", "hall_symbol": "-P 2ybc", "cell_Å_and_degrees": [9.913, 19.043, 18.842, 90.0, 117.065, 90.0], "fractional_sites": "Mg 0.5803 0.8861 0.2952; O 0.4278 0.9484 0.2075; O 0.7431 0.9498 0.2951; O 0.7476 0.8276 0.3815; O 0.5777 0.8146 0.2168; N 0.5612 0.9478 0.3928; N 0.3910 0.8229 0.3053; C 0.5987 0.0145 0.1767; C 0.8139 0.7590 0.2964; C 0.4535 0.9921 0.1634; C 0.7356 0.9918 0.2407; C 0.8410 0.7880 0.3708; C 0.6829 0.7721 0.2241; C 0.3442 0.0708 0.0379; C 0.2166 0.0600 0.1252; C 0.2216 0.9573 0.0419; C 0.8809 0.0785 0.1953; C 0.9992 0.0299 0.3344; C 0.9482 0.9508 0.2181; C 0.0946 0.7206 0.4336; C 0.0742 0.8449 0.4720; C 0.9538 0.7467 0.5122; C 0.7687 0.6765 0.1568; C 0.6711 0.7932 0.0918; C 0.4944 0.7071 0.1068; C 0.3112 0.0207 0.0918; C 0.8896 0.0146 0.2466; C 0.9913 0.7738 0.4462; C 0.6573 0.7360 0.1458; C 0.7118 0.9676 0.4561; C 0.4712 0.0119 0.3599; C 0.2595 0.8128 0.2269; C 0.4512 0.7536 0.3403; C 0.4857 0.8994 0.4247; C 0.3482 0.8640 0.3585; H 0.6058 0.0512 0.1344; H 0.8983 0.7235 0.2950; H 0.2363 0.0884 0.9887; H 0.4100 0.0451 0.0111; H 0.4061 0.1180 0.0702; H 0.1884 0.0250 0.1631; H 0.1101 0.0789 0.0760; H 0.2782 0.1060 0.1609; H 0.1892 0.9216 0.0775; H 0.2902 0.9271 0.0200; H 0.1183 0.9754 0.9899; H 0.8335 0.1247 0.2116; H 0.8118 0.0682 0.1312; H 0.9956 0.0924 0.2042; H 0.9641 0.0771 0.3557; H 0.1142 0.0392 0.3412; H 0.0023 0.9853 0.3722; H 0.0610 0.9626 0.2227; H 0.8715 0.9385 0.1552; H 0.9567 0.9040 0.2544; H 0.1985 0.7127 0.4900; H 0.1291 0.7388 0.3887; H 0.0392 0.6692 0.4144; H 0.1801 0.8386 0.5277; H 0.0024 0.8840 0.4817; H 0.1027 0.8657 0.4258; H 0.8940 0.6959 0.4956; H 0.8814 0.7844 0.5233; H 0.0591 0.7393 0.5680; H 0.8864 0.6955 0.1807; H 0.7403 0.6516 0.0988; H 0.7647 0.6356 0.1971; H 0.7878 0.8138 0.1171; H 0.6426 0.7715 0.0324; H 0.5939 0.8372 0.0849; H 0.4680 0.6825 0.0490; H 0.4134 0.7499 0.0970; H 0.4790 0.6672 0.1450; H 0.7029 0.9969 0.5047; H 0.7694 0.0008 0.4304; H 0.7796 0.9199 0.4805; H 0.4563 0.0415 0.4065; H 0.3597 0.9993 0.3108; H 0.5304 0.0455 0.3354; H 0.1672 0.7835 0.2320; H 0.2962 0.7831 0.1886; H 0.2169 0.8641 0.1990; H 0.3636 0.7222 0.3473; H 0.5506 0.7597 0.3987; H 0.4878 0.7252 0.3012; H 0.5700 0.8594 0.4603; H 0.4505 0.9272 0.4654; H 0.2648 0.9039 0.3221; H 0.2914 0.8304 0.3850"}, "gas": {"Mg(thd)2(tmeda)": {"search": "The learned potential OrbMol-v2 relaxed 40 shaken starts, with any groups turned, and no other isomer tried. DFT relaxed the shape that it has in the crystal's start, and the potential's lowest. They ended within 0.3 kJ/mol.", "ligand_atoms_at_bonding_distance": "Mg has 2 N and 4 O", "dipole_D": 2.92, "structure_Å": "Mg -0.710 -0.464 -0.162; O -1.725 0.716 1.148; O 0.681 -0.681 1.283; O 0.379 -1.596 -1.454; O 0.033 1.148 -1.120; N -1.771 -2.376 0.551; N -2.554 -0.450 -1.537; C 0.019 1.088 2.724; C 1.808 0.106 -2.308; C -1.243 1.348 2.150; C 0.912 0.092 2.272; C 1.417 -1.235 -2.110; C 1.103 1.225 -1.813; C -1.620 3.114 3.996; C -3.541 1.888 2.965; C -2.229 3.554 1.607; C 2.511 0.761 4.186; C 2.346 -1.610 3.388; C 3.362 0.149 1.907; C 3.413 -1.942 -3.587; C 2.851 -3.147 -1.465; C 1.336 -3.329 -3.467; C 2.847 2.741 -2.965; C 1.904 3.293 -0.707; C 0.448 3.435 -2.751; C -2.141 2.474 2.705; C 2.274 -0.131 2.963; C 2.266 -2.392 -2.676; C 1.598 2.661 -2.080; C -0.814 -3.488 0.679; C -2.397 -2.132 1.862; C -3.160 0.891 -1.585; C -2.155 -0.843 -2.900; C -2.783 -2.683 -0.479; C -3.498 -1.422 -0.953; H 0.321 1.688 3.575; H 2.707 0.290 -2.885; H -2.331 3.884 4.337; H -0.647 3.607 3.846; H -1.513 2.373 4.804; H -3.946 1.430 2.052; H -4.229 2.682 3.295; H -3.504 1.118 3.753; H -2.603 3.124 0.667; H -1.237 3.994 1.409; H -2.908 4.363 1.923; H 1.755 0.591 4.968; H 2.503 1.830 3.920; H 3.498 0.534 4.620; H 1.571 -1.843 4.138; H 3.329 -1.828 3.834; H 2.198 -2.266 2.518; H 4.359 -0.079 2.320; H 3.351 1.209 1.605; H 3.196 -0.466 1.011; H 3.948 -2.827 -3.969; H 4.145 -1.321 -3.048; H 3.045 -1.372 -4.455; H 3.424 -4.025 -1.805; H 2.050 -3.486 -0.793; H 3.528 -2.497 -0.887; H 0.910 -2.813 -4.344; H 0.506 -3.678 -2.836; H 1.897 -4.207 -3.827; H 3.706 2.229 -2.504; H 3.128 3.796 -3.110; H 2.672 2.302 -3.959; H 2.743 2.773 -0.216; H 2.180 4.353 -0.830; H 1.025 3.225 -0.049; H 0.738 4.487 -2.906; H -0.452 3.407 -2.120; H 0.200 3.000 -3.734; H -1.320 -4.417 1.015; H -0.043 -3.211 1.411; H -0.325 -3.658 -0.288; H -2.920 -3.042 2.224; H -3.108 -1.299 1.804; H -1.617 -1.853 2.584; H -4.056 0.904 -2.241; H -2.418 1.603 -1.972; H -3.437 1.200 -0.569; H -3.031 -0.848 -3.581; H -1.687 -1.835 -2.897; H -1.410 -0.126 -3.274; H -2.260 -3.157 -1.324; H -3.527 -3.417 -0.102; H -3.994 -0.930 -0.101; H -4.293 -1.695 -1.680"}}}, "run_times": ["r²SCAN single point on a molecule, to choose its spin, in VASP (89 atoms): 99 s on 32 vCPUs (AMD EPYC).", "rev-vdW-DF2 relaxation of a crystal and its cell in VASP, 2 runs (356 atoms): 3,577 to 10,947 s each on 32 vCPUs (AMD EPYC, Intel Xeon).", "single points on a crystal, up to r²SCAN+rVV10, in VASP (356 atoms): 1,078 s on 32 vCPUs (AMD EPYC).", "single points on a crystal, up to PBE0, in VASP (356 atoms): 5,759 s on 32 vCPUs (AMD EPYC).", "rev-vdW-DF2 single point on a molecule in its crystal's shape, in VASP (89 atoms): 185 s on 32 vCPUs (AMD EPYC).", "a search of a molecule's shapes, with the learned potential OrbMol-v2 (89 atoms): 642 s on 8 vCPUs (AMD EPYC).", "rev-vdW-DF2 relaxation of a molecule in VASP, 2 runs (89 atoms): 912 to 994 s each on 32 vCPUs (AMD EPYC).", "single points on a molecule, up to r²SCAN+rVV10, in VASP (89 atoms): 528 s on 32 vCPUs (AMD EPYC).", "single points on a molecule, up to PBE0, in VASP (89 atoms): 652 s on 32 vCPUs (AMD EPYC)."]}